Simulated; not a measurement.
{"formula": "KNa2P", "space_group": "Pmmn", "property": "band gap", "method": {"name": "HSE06, without phonons or spin–orbit coupling, but for the values that name the coupling", "program": "dft", "known_error": "In our tests on 27 semiconductors to which it gave under 1 eV, HSE06 missed the measured gap by 0.2 eV on average."}, "values": {"band_gap_eV": 0.93, "gap_type": "direct", "valence_top_at": "Γ", "conduction_bottom_at": "Γ", "least_direct_gap_eV": 0.93, "band_gap_with_spin_orbit_eV": 0.93}, "structure": {"origin_choice": 2, "cell": {"a": 4.912, "b": 6.455, "c": 6.925}, "sites": [["K", "2a", 0.25, 0.25, 0.0661], ["Na", "4e", 0.25, 0.023, 0.6186], ["P", "2b", 0.25, 0.75, 0.2835]], "relaxed_in": "r²SCAN+rVV10", "starting_structure": "a calculated one from the Alexandria database"}, "ground_state": {"method": "r²SCAN+rVV10", "program": "dft", "energy_above_hull_meV_per_atom": 27, "band_gap_eV": 0.73, "magnetic_order": "none"}, "notes_on_the_results": {"notes": ["Spin–orbit coupling doesn't change the gap in r²SCAN on this structure, and so is taken not to change HSE06's.", "The remaining notes are on the crystal's structure and ground state.", "Another structure of this formula, one built by analogy with a form of KNa₂Sb, in space group Fm-3m, lies 11 meV per atom below the crystal."]}, "run_times": {"this_property": ["HSE06 single point with band energies (8 atoms, 72 k-points, bands at 5 k-points): 10 s on 16 vCPUs (AMD EPYC).", "r²SCAN single point, 2 runs (8 atoms): 4 s (48 k-points) and 15 s (180 k-points) on 4 vCPUs.", "r²SCAN single point with band energies (8 atoms, 120 k-points, bands at 130 k-points): 7 s on 16 vCPUs (AMD EPYC).", "r²SCAN single point with band energies, 2 runs (8 atoms, 120 k-points): 6 s (bands at 8 k-points) and 7 s (bands at 23 k-points) on 4 vCPUs (AMD EPYC).", "r²SCAN+SOC single point with band energies (8 atoms, 72 k-points, with a search for the band edges over many further k-points): 8 s on 16 vCPUs (Intel Xeon).", "Together these used 8.8 vCPU-minutes.", "Of these, the runs added for a study of the band edges with spin–orbit coupling (methods run: r²SCAN, r²SCAN+SOC) used 6.1 vCPU-minutes.", "A calculation may also rest on runs that weren't added for it."]}}